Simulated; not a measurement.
{"material": "amorphous Si₆₆Ge₂₈Ca₆ oxide", "family": "silicate glasses and oxynitrides", "design": {"base": "Si", "second": "Ge", "second_percent": 28, "third": "Ca", "third_percent": 6, "fourth": null, "fourth_percent": 0, "nitrogen": 0}, "nominal_atomic_percent": {"Ca": 2.04, "Ge": 9.52, "O": 65.99, "Si": 22.45}, "method": "One cell of this glass, which learned potentials quenched from the melt and DFT then relaxed. One cell's values scatter about the glass's. Springs kept the hot anions from pairing. So fast a quench leaves more disorder than a real glass has, and the composition may really crystallise or unmix. VASP then calculated the cells in r²SCAN+rVV10 at one k-point, without spin. A cell counts as relaxed if no force is over 0.15 eV/Å. A learned potential proposes how the ions follow a strain or a field, and directions in which it slides are pinned. That can leave one cell's modulus a fifth too high. The moduli are Voigt's averages, an upper bound. Neighbours are counted within 1.32 times the cation's usual distance to its three nearest anions, and their means are over the cations. The mean bond length averages each kind of bond's median. The formation energy is from the elements' crystals and molecules, whose runs had their own cutoff and k-meshes, with no correction. The electrons' responses are plain r²SCAN's. The spectrum is of independent electrons on a finer mesh, with the empty bands raised by HSE06's shift. Tauc's line is fitted where α is 30,000 to 200,000 per cm, and no gap is given where it ends well below the cells' lowest transitions. The index is at 633 nm, from ε∞ in a finite field, with that spectrum's dispersion.", "check_against_measurements": {"summary": "Against measurements on dense films and bulk glasses of oxides and oxynitrides, this method's mean error, and its root-mean-square error in a change, were: density 1% low and 5% (45 cases); Young's modulus 18% low and 21% (29 cases); index 1% high and 3% (34 cases); dielectric constant κ 3% low and 37% (76 cases); Tauc gap 13% low and 23% (31 cases, and 1 with no value). Over amorphous materials of all sorts, they were 1% high and 2% for 50 bond lengths, and 1% high and 13% for 53 coordination numbers. No formation energy or thermal conductivity was compared.", "properties": {"density": {"bar": "met", "least_change_taken_as_resolved": "12%"}, "Young's modulus": {"bar": "missed, with an error in a change of 21% (23% among films), against a bar of 11% and 64% for predicting no change", "least_change_taken_as_resolved": "26%"}, "refractive index": {"bar": "missed, with an error in a change of 4.1% among films, against a bar of 3.5% and 19% for predicting no change", "least_change_taken_as_resolved": "7%"}, "dielectric constant κ": {"bar": "missed, with an error in a change of 37% (45% among films), against a bar of 15% and 90% for predicting no change", "least_change_taken_as_resolved": "57%"}, "Tauc gap": {"bar": "missed, with an error in a change of 23%, against a bar of 9% and 39% for predicting no change", "least_change_taken_as_resolved": "26%"}, "mean bond length": {"bar": "missed, with an error in a change of 2.7% among films, against a bar of 2% and 22% for predicting no change", "least_change_taken_as_resolved": "4%"}, "mean coordination number": {"bar": "missed, with an error in a change of 13% (15% among films), against a bar of 10% and 69% for predicting no change", "least_change_taken_as_resolved": "17%"}}}, "atoms_in_the_cell": {"Ca": 2, "Ge": 10, "O": 68, "Si": 23}, "density_g_per_cm3": 2.741, "youngs_modulus_gpa": 58.793, "mean_coordination": 4.057, "mean_bond_length_angstrom": 1.708, "formation_energy_ev_per_atom": -2.612, "static_dielectric_constant": 4.805, "refractive_index": 1.532, "tauc_gap_ev": 5.96, "bulk_modulus_gpa": 30.736, "shear_modulus_gpa": 24.887, "electronic_dielectric_constant": 2.315, "hse06_gap_between_levels_at_gamma_ev": 5.158, "failures": [], "structure_from_the_learned_potential": {"cubic_cell_side_angstrom": 11.578, "positions_angstrom": {"Ca": [[8.924, 0.943, 7.153], [0.582, 11.494, 7.144]], "Ge": [[1.51, 5.426, 1.164], [0.275, 2.863, 11.205], [8.923, 3.814, 11.162], [9.094, 8.3, 10.446], [11.406, 6.479, 6.875], [6.533, 0.68, 9.968], [2.303, 7.792, 8.587], [6.263, 6.187, 3.578], [6.146, 2.699, 0.378], [11.205, 3.332, 7.286]], "O": [[5.308, 1.067, 4.136], [1.009, 6.063, 2.703], [5.565, 1.422, 1.437], [10.298, 2.912, 5.708], [6.92, 11.432, 11.541], [7.434, 2.062, 5.238], [9.054, 9.267, 0.324], [5.232, 3.494, 5.023], [0.175, 6.327, 5.175], [7.458, 0.446, 2.854], [3.141, 9.133, 7.896], [8.148, 4.658, 9.865], [10.653, 4.998, 7.492], [0.638, 1.337, 5.072], [8.993, 9.204, 8.99], [1.565, 1.532, 2.639], [7.883, 0.84, 8.987], [5.509, 1.868, 7.104], [7.249, 11.235, 5.51], [10.389, 7.832, 7.217], [1.293, 8.581, 9.763], [5.618, 4.237, 0.963], [4.732, 5.489, 3.204], [10.382, 3.281, 10.38], [10.627, 1.846, 3.08], [0.028, 11.037, 2.249], [10.9, 1.791, 7.969], [0.745, 9.019, 0.675], [4.901, 5.737, 7.299], [2.549, 11.205, 4.109], [1.303, 6.547, 11.451], [6.971, 4.139, 6.792], [8.789, 7.071, 1.711], [3.462, 9.123, 5.26], [6.137, 7.595, 2.538], [3.502, 6.801, 9.344], [8.146, 8.971, 6.461], [1.566, 2.789, 10.059], [8.106, 9.372, 2.747], [7.539, 5.155, 2.967], [5.602, 9.463, 6.886], [5.706, 5.542, 9.783], [3.818, 11.344, 6.777], [4.022, 3.08, 2.696], [6.541, 6.381, 5.305], [6.222, 9.186, 4.475], [10.639, 7.5, 10.647], [5.687, 2.225, 10.36], [1.391, 3.535, 7.467], [0.621, 3.961, 0.928], [5.151, 0.041, 9.026], [7.371, 6.375, 7.93], [11.531, 1.383, 0.5], [1.541, 9.029, 3.247], [7.905, 2.61, 0.327], [10.115, 10.595, 7.126], [3.035, 2.092, 4.832], [3.522, 4.19, 8.941], [5.764, 10.254, 2.021], [7.748, 7.186, 10.443], [9.393, 4.727, 0.979], [10.077, 5.434, 3.387], [1.408, 6.709, 7.572], [3.096, 1.677, 8.273], [3.193, 5.067, 1.094], [0.483, 3.879, 4.095], [10.591, 8.695, 2.555], [0.993, 9.877, 5.787]], "Si": [[4.431, 0.858, 7.826], [6.467, 0.072, 1.523], [7.257, 5.958, 9.516], [9.472, 9.162, 7.418], [0.112, 1.055, 2.071], [4.38, 4.488, 1.991], [6.444, 5.696, 6.774], [6.276, 2.879, 6.095], [0.571, 7.934, 11.065], [0.389, 9.454, 2.197], [9.168, 8.622, 1.815], [6.518, 9.117, 2.907], [6.894, 0.765, 4.346], [4.38, 5.551, 8.844], [11.226, 2.53, 4.444], [4.01, 9.715, 6.672], [1.985, 1.095, 4.146], [2.379, 3.081, 8.681], [4.419, 2.436, 4.108], [2.056, 9.734, 4.642], [0.043, 5.434, 3.849], [8.941, 5.576, 2.259], [6.841, 9.673, 5.868]]}}, "structure_relaxed_by_dft": {"cubic_cell_side_angstrom": 11.545, "positions_angstrom": {"Ca": [[8.911, 0.945, 7.107], [0.573, 11.411, 7.181]], "Ge": [[1.494, 5.402, 1.146], [0.28, 2.832, 11.164], [8.902, 3.813, 11.119], [9.032, 8.289, 10.435], [11.378, 6.463, 6.868], [6.536, 0.69, 9.918], [2.298, 7.794, 8.567], [6.237, 6.168, 3.565], [6.125, 2.708, 0.356], [11.169, 3.311, 7.271]], "O": [[5.3, 1.08, 4.111], [0.993, 6.052, 2.681], [5.541, 1.427, 1.414], [10.252, 2.902, 5.694], [6.906, 11.397, 11.487], [7.437, 2.068, 5.209], [9.021, 9.253, 0.353], [5.238, 3.507, 4.99], [0.179, 6.317, 5.168], [7.449, 0.456, 2.829], [3.126, 9.155, 7.898], [8.138, 4.66, 9.817], [10.622, 4.984, 7.493], [0.633, 1.322, 5.066], [8.909, 9.177, 8.967], [1.565, 1.511, 2.635], [7.894, 0.857, 8.946], [5.522, 1.886, 7.077], [7.214, 11.203, 5.49], [10.354, 7.804, 7.238], [1.258, 8.568, 9.728], [5.615, 4.251, 0.957], [4.691, 5.496, 3.191], [10.365, 3.283, 10.334], [10.591, 1.834, 3.068], [0.022, 10.983, 2.26], [10.873, 1.766, 7.959], [0.732, 8.961, 0.683], [4.885, 5.74, 7.274], [2.549, 11.156, 4.119], [1.263, 6.494, 11.374], [6.971, 4.158, 6.766], [8.753, 7.038, 1.72], [3.461, 9.066, 5.265], [6.118, 7.57, 2.511], [3.509, 6.817, 9.325], [8.129, 8.929, 6.417], [1.576, 2.746, 10.024], [8.078, 9.34, 2.777], [7.507, 5.113, 2.975], [5.599, 9.414, 6.889], [5.686, 5.514, 9.757], [3.852, 11.323, 6.719], [4.001, 3.086, 2.675], [6.526, 6.397, 5.287], [6.168, 9.16, 4.461], [10.575, 7.477, 10.612], [5.681, 2.243, 10.293], [1.388, 3.521, 7.43], [0.629, 3.915, 0.935], [5.162, 0.037, 8.978], [7.347, 6.398, 7.918], [11.504, 1.347, 0.488], [1.546, 8.982, 3.253], [7.888, 2.6, 0.314], [10.078, 10.561, 7.121], [3.032, 2.092, 4.826], [3.495, 4.196, 8.919], [5.748, 10.234, 2.007], [7.69, 7.173, 10.454], [9.38, 4.704, 0.983], [10.042, 5.403, 3.399], [1.421, 6.693, 7.552], [3.106, 1.676, 8.227], [3.18, 5.063, 1.058], [0.494, 3.865, 4.097], [10.559, 8.645, 2.578], [1.001, 9.821, 5.804]], "Si": [[4.445, 0.866, 7.784], [6.453, 0.082, 1.499], [7.226, 5.957, 9.496], [9.427, 9.129, 7.408], [0.108, 1.033, 2.064], [4.362, 4.495, 1.969], [6.432, 5.713, 6.756], [6.284, 2.896, 6.067], [0.544, 7.899, 11.023], [0.389, 9.402, 2.208], [9.135, 8.587, 1.838], [6.483, 9.09, 2.895], [6.883, 0.772, 4.323], [4.362, 5.548, 8.818], [11.19, 2.52, 4.433], [4.011, 9.691, 6.661], [1.985, 1.083, 4.148], [2.378, 3.069, 8.644], [4.406, 2.449, 4.089], [2.058, 9.681, 4.647], [0.046, 5.418, 3.844], [8.91, 5.54, 2.267], [6.816, 9.635, 5.846]]}}, "run_times": ["melt and quench on the learned potential PET-MAD-S 1.6 (with VASP's single points, to correct its pressure), 6 runs (97 to 103 atoms): 7,987 to 11,046 s each on 4 vCPUs (AMD EPYC).", "r²SCAN+rVV10 relaxation in VASP, 6 runs (97 to 103 atoms): 788 to 1,250 s each on 16 vCPUs (AMD EPYC, Intel Xeon).", "r²SCAN response to a field in VASP, 4 runs (97 to 103 atoms): 1,914 to 2,520 s each on 16 vCPUs (AMD EPYC).", "r²SCAN+rVV10 force constants in VASP, 4 runs (97 to 103 atoms): 1,339 to 1,993 s each on 16 vCPUs (AMD EPYC).", "r²SCAN+rVV10 elastic constants in VASP, 6 runs (97 to 103 atoms): 1,820 to 2,894 s each on 16 vCPUs (AMD EPYC, Intel Xeon).", "HSE06 levels in VASP, 4 runs (97 to 103 atoms): 187 to 328 s each on 16 vCPUs (AMD EPYC, Intel Xeon).", "r²SCAN optical spectrum in VASP, 4 runs (97 to 103 atoms): 857 to 1,186 s each on 16 vCPUs (AMD EPYC, Intel Xeon).", "r²SCAN response to a field in VASP (again, by damped steps, as the Born charges had missed their sum rule), 2 runs (97 atoms): 2,378 to 4,440 s each on 16 vCPUs (AMD EPYC)."]}